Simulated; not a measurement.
{"formula": "Co3Ni2Pt2", "space_group": "C2/m", "property": "electric field gradients and quadrupole couplings", "method": {"name": "r²SCAN", "program": "our DFT code", "known_error": "These runs use our DFT code's usual PAW data, as the ground state did."}, "notes": ["The gradients are for atoms at rest. Vzz is the tensor's principal value of largest size. A coupling is the size of eQVzz/h, for the isotope's tabulated quadrupole moment Q (Stone, IAEA, INDC(NDS)-0833, 2021). A site's number counts its element's sites in the structure's order.", "Spin–orbit coupling is left out, which can move the gradients at and beside Pt. In our tests it moved some heavy elements' by next to nothing, and Bi's in Bi₂Se₃ by over half.", "We haven't compared a gradient at Pt with measurement, so the known error doesn't cover it.", "The gradients are those of the magnetic state, whose order, uneven filling of the orbitals or slight distortion can give a site a gradient or an asymmetry that the structure's symmetry forbids. Where it makes a site's atoms differ, the largest is given. An NQR line leaves out the hyperfine field of that order, which would split it.", "The remaining notes are on the crystal's structure and ground state.", "r²SCAN puts the magnetic metals Cr, Fe and Co too low in energy beside many of their compounds, so one that has been made can seem unstable, most of all where that element is among its competing phases.", "r²SCAN can give a metal moments that are too large, or that the real one lacks, and can choose the wrong order."], "caution": "Some of these results are doubtful; see the notes after them.", "values": {"sites": {"Co1": {"Vzz_1e21_V_per_m2": 5.12, "asymmetry": 0.43, "isotope": "59Co", "quadrupole_coupling_size_MHz": 52.0, "highest_NQR_line_MHz": 10.9}, "Co2": {"Vzz_1e21_V_per_m2": 2.94, "asymmetry": 0.26, "isotope": "59Co", "quadrupole_coupling_size_MHz": 29.8, "highest_NQR_line_MHz": 6.35}, "Ni": {"Vzz_1e21_V_per_m2": -0.69, "asymmetry": 0.78, "isotope": "61Ni", "quadrupole_coupling_size_MHz": 2.7, "highest_NQR_line_MHz": 1.48}, "Pt": {"Vzz_1e21_V_per_m2": -3.25, "asymmetry": 0.8, "Vzz_axis": "along its bonds to Co and Pt"}}}, "structure": {"cell": {"a": 8.149, "b": 3.624, "c": 5.823, "beta": 97.54}, "sites": [["Co", "2a", 0, 0, 0], ["Co", "4i", 0.2846, 0, 0.8641], ["Ni", "4i", 0.1477, 0, 0.4254], ["Pt", "4i", 0.4287, 0, 0.2802]], "relaxed_in": "r²SCAN", "starting_structure": "a calculated one from the Alexandria database"}, "ground_state": {"method": "r²SCAN", "program": "our DFT code", "energy_above_hull_meV_per_atom": 36, "magnetic_order": "ferromagnetic"}, "notes_on_the_results": {"notes": ["By Löwdin's projections in our DFT code, Pt's d orbitals hold 9.06 electrons, and dxy + dx²−y² − (dxz + dyz)/2 − dz² is +0.04, with z along the axis of Vzz. These counts move charge from anions to cations, so they compare only between sites with like neighbours, and to about 0.03 electron. A positive imbalance makes Vzz more positive, but uneven p orbitals, which aren't counted, often outweigh it.", "The gradient at Pt is what is left of large parts that cancel.", "The gradient at Ni is less sure than the known error says. In our repeats of gradients over 0.3 × 10²¹ V/m² that passed our other checks, our DFT code's and VASP's sizes differed by over a quarter at 17 of 48 sites of Ni, against 4% of the sites of most other elements.", "At Co1, Co2 and Ni, a coarser mesh of k-points may change the gradient by up to a quarter, or by 0.04 × 10²¹ V/m² where it is small.", "Where the asymmetry is near 1, Vzz's sign and axis say little."]}, "run_times": {"this_property": ["Our DFT code, r²SCAN single point with electric field gradients (7 atoms, 4,732 k-points, spin-polarised): 2.7 min on 16 vCPUs (Intel Xeon).", "Our DFT code, r²SCAN single point with electric field gradients on a coarser k-mesh as a check (7 atoms, 2,304 k-points, spin-polarised): 2.5 min on 16 vCPUs (Intel Xeon).", "Our DFT code, r²SCAN single point (7 atoms, 980 k-points, spin-polarised): 76 s on 16 vCPUs (AMD EPYC).", "Together these used 1.7 vCPU-hours."]}}